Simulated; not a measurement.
{"material": "amorphous Sn₇₁Zr₂₉ oxide", "nominal_atomic_percent": {"O": 66.67, "Sn": 23.67, "Zr": 9.67}, "how_its_cells_were_made": "The learned potential PET-MAD-S 1.6 cooled 6 melts of about 102 atoms (starting temperature 3700 to 4300 K) at 81 to 280 K/ps, with its pressure corrected to DFT's, to 45% of their starting temperature, and then to 300 K in a few ps. VASP, in r²SCAN+rVV10 without spin, then relaxed each glass's atoms and volume at 0 K. Springs kept the hot anions from pairing. So fast a quench leaves more disorder than a real glass has, and the composition may really crystallise or unmix.", "cell": "Number 2 of 6. One cell's values scatter about the glass's.", "atoms_in_the_cell": {"O": 68, "Sn": 24, "Zr": 10}, "structure": {"method": "A learned potential's quench, last relaxed in r²SCAN+rVV10 by our DFT code.", "cubic_cell_side_angstrom": 10.834, "positions_angstrom": {"O": [[8.14, 4.67, 3.78], [2.85, 6.4, 9.55], [9.47, 4.77, 7.95], [10.49, 10.11, 1.56], [7.34, 10.1, 9.97], [9.63, 1.37, 3.75], [8.99, 3.07, 1.85], [1.05, 1.15, 3.33], [3.23, 1.62, 8.47], [5.62, 6.87, 5.56], [6.68, 2.13, 7.99], [8.07, 5.41, 0.94], [8.61, 7.66, 10.77], [3.68, 1.34, 0.64], [7.46, 1.09, 2.62], [7.81, 0.65, 5.21], [4.74, 5.56, 7.9], [1.03, 4.32, 6.27], [7.9, 9.32, 1.69], [5.1, 9.95, 1.15], [9.59, 7.05, 2.42], [3.38, 6.35, 1.45], [3.88, 9.14, 6.07], [5.3, 10.57, 8.4], [3.36, 3.95, 3.6], [10.07, 6.6, 5.59], [2.55, 1.15, 5.85], [1.07, 4.96, 2.18], [1.35, 9.44, 4.44], [1.08, 1.67, 0.8], [10.65, 9.55, 9.56], [3.48, 8.85, 10.36], [3.99, 1.32, 3.29], [5.42, 4.61, 0.12], [5.68, 7.53, 0.52], [2.98, 6.01, 5.43], [5.98, 3.28, 4.88], [8.63, 3.1, 6.04], [5.79, 5.85, 2.76], [3.96, 8.12, 3.59], [7.17, 8.05, 3.72], [1.96, 10.03, 8.22], [0.65, 1.82, 8.89], [9.75, 9.52, 4.0], [1.36, 7.02, 3.73], [7.31, 5.31, 6.41], [5.55, 7.87, 8.77], [9.24, 0.84, 0.04], [1.12, 7.68, 0.6], [8.18, 3.33, 9.8], [3.42, 3.57, 6.45], [8.62, 7.54, 7.95], [0.1, 6.95, 8.97], [2.88, 4.01, 0.49], [6.75, 9.13, 6.38], [2.27, 9.55, 1.97], [7.1, 5.65, 9.0], [10.46, 9.65, 6.63], [0.08, 1.39, 6.44], [5.86, 10.34, 3.67], [5.08, 0.86, 6.08], [5.84, 3.16, 2.23], [1.72, 7.49, 7.12], [2.06, 3.97, 8.72], [10.56, 5.15, 0.12], [8.66, 0.46, 8.05], [6.4, 1.76, 0.2], [10.63, 4.29, 4.08]], "Sn": [[3.82, 8.33, 1.56], [10.44, 7.72, 7.12], [7.63, 3.89, 7.83], [1.69, 5.7, 0.38], [9.87, 4.68, 5.93], [7.72, 1.3, 9.64], [10.71, 0.16, 8.12], [1.72, 5.03, 4.14], [2.44, 0.69, 2.07], [1.72, 2.55, 7.18], [3.6, 0.0, 7.27], [9.12, 9.6, 0.08], [4.15, 2.37, 5.04], [5.08, 6.17, 9.78], [0.13, 0.14, 4.88], [5.46, 9.42, 10.05], [5.47, 8.73, 4.76], [6.85, 0.29, 6.9], [7.16, 3.61, 0.72], [10.2, 1.34, 1.78], [4.35, 4.58, 1.9], [7.89, 10.1, 3.59], [2.49, 7.97, 5.17], [6.37, 5.27, 4.58]], "Zr": [[5.54, 0.93, 1.98], [9.19, 6.03, 9.69], [7.46, 7.29, 1.81], [6.76, 7.16, 7.32], [2.37, 2.37, 10.14], [1.68, 8.35, 9.46], [2.82, 5.42, 7.47], [0.32, 8.47, 2.68], [9.84, 5.02, 2.23], [8.0, 2.54, 4.09]]}}, "density": {"method": "The volume that VASP's r²SCAN+rVV10 gave after the learned potential's quench.", "known_error": "It was 4% from the measured density (root mean square) in 45 oxide glasses and dense films.", "g_per_cm3": 6.33}, "thermal_conductivity": {"method": "Calculated by the harmonic theory of Allen and Feldman, in r²SCAN+rVV10 without spin, by our plane-wave PAW DFT code. That relaxed the cell's atoms again at its volume, to 0.003 eV/Å, and found its force constants by perturbation theory, at 500 eV and Γ. They were interpolated to 4×4×4 wavevectors, with the long-ranged forces of the Born charges. A mode's diffusivity sums its couplings to the others by the heat flux, and we gave that sum's delta function a Gaussian's standard deviation of 1.1 meV, which is four spacings of the lower half of the modes. The modes have Bose–Einstein statistics, and the structure is frozen at every temperature. Anharmonicity, the long free paths of sound waves, any electrons' heat and a film's interfaces are left out.", "known_error": "It usually reads low, and it failed its check on films. For about 55 bulk oxide glasses at room temperature, it gave a median 0.8 of the measured value, and 0.65 to 1.1 for eight in ten. About a quarter of those were measured as diffusivities, which we multiplied by our own heat capacities. For 19 oxide and nitride films the median was 0.8 too, but that range was 0.5 to 1.6, and it predicted the changes between one laboratory's films no better than assuming none. In–Zn and In–Ga–Zn oxides read 0.45 to 0.75, and no oxide of Hf or Zr could be checked. Other temperatures are nearly unchecked, and the cold values can be much lower still, as Si₃N₄'s was at 100 K.", "at_300_k_w_per_m_k": 0.928, "along_x_y_and_z_at_300_k_w_per_m_k": [0.893, 0.922, 0.968], "by_temperature_w_per_m_k": {"100 K": 0.458, "150 K": 0.638, "200 K": 0.768, "250 K": 0.861, "300 K": 0.928, "400 K": 1.01, "500 K": 1.05, "600 K": 1.08}}, "dielectric_response": {"method": "Perturbation theory in r²SCAN+rVV10 by our DFT code, on a shifted 2×2×2 mesh, with the ions' part from the harmonic modes at Γ. One soft mode can dominate that part in a cell.", "known_error": "These weren't themselves checked against measurements. In 356 oxide cells both constants were a median 2% above those of a method in VASP, whose static constant erred by about 25% against measured oxides. That one was 1.6 to 1.8 times too high for five of nine films with much La or Zr, and only 0.4 to 0.6 of the four highest measured constants, those of Nb₂O₅, SrTa₂O₆, LaLuO₃ and a bismuth borate.", "electronic_dielectric_constant": 4.42, "static_dielectric_constant": 15.8, "mean_born_charges_e": {"O": -2.24, "Sn": 4.21, "Zr": 5.14}}, "notes_on_the_results": {"remarks": ["1 of the 6 melts showed Bragg peaks at first, and ended amorphous only when cooled again, faster."]}, "run_times": ["r²SCAN+rVV10 relaxation, perturbation theory with a field and Allen–Feldman sums in our DFT code (102 atoms): 596 s on 16 vCPUs (AMD EPYC)."]}